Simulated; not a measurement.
{"series": "A molecule breaks one of a surface atom's bonds (the etchant: HCl; the proton's relay: none; the surface: α-quartz SiO₂(0001) with 9.7 F per nm²; the site: 1; the atom's end groups at first: F₂; the kind of bond: one to the solid; the earlier steps' gas: HF)", "what_changes": "the number of earlier steps on that atom", "about": "These values are gathered from the members' own records, and the series may have further members that aren't given here. A pair of members is compared in the methods that have both. The methods disagree on it if two put it in opposite orders, each by more than any stated margin, and it's otherwise too close to tell if one is within that margin. Signs are counted likewise. A percentage is null where the mean size is within the margin. Agreement between methods doesn't show that they're right.", "quantities": [{"quantity": "the barrier from the lowest earlier minimum on the surface to the saddle, in eV", "methods_and_checks": ["Plane-wave PAW DFT on slabs in VASP 6.6.1, with no zero-point terms. A learned potential proposed the structures, r²SCAN+rVV10 converged them, and any other method is a single point on those. Where 17 saddles from the same search were set against experiments, mostly for small molecules on silicon and metals, r²SCAN+rVV10's energy from the gas was off by 0.38 eV on average (70% of their mean size), and too low in 16. Against seven measured activation energies of eliminations from silanes, halodisilanes and germanes in the gas, r²SCAN+rVV10 with zero-point terms was off by 0.18 eV on average (8%), and missed our mark on the changes between like reactions (0.28 eV off, or about 100% of their mean size). On those molecules ωB97M-V (7%) and CCSD(T) (5%) met our marks. The highest step of one atom's removal didn't predict the measured activation energies of eight whole etches of Si and SiO₂, and missed our mark. Three of those, all by halogens or their atoms, had a stage for which no path to a stable product was found, and the other five were off by 0.8 eV on average (about 80%). These checks, and any counts of repeated searches, are from calculations in our DFT code, another code. The quickest 26 of 28 steps that were searched afresh in both codes had the same sort of outcome, though in one a search found only a part of the path. Their r²SCAN+rVV10 barriers and other energies differed by a mean 0.018 eV (under 2%), and by at most 0.05 eV but for two reaction energies (0.13 and 0.28 eV), whose searches probably found different products. The other 2 weren't compared. RPBE has no dispersion term, so can put a state that dispersion binds, as it does a large adsorbed molecule, far too high. The methods' agreement is therefore also counted without it. A value “on a cluster” is a hybrid's on the slab, corrected to the named method on a cluster that is cut from it, and so isn't independent of that hybrid's."], "members": [{"member": "0, (*O)₂SiF₂, bond to *O (a back bond)", "note": "Its own record lists a doubt.", "r²SCAN+rVV10": 1.43, "CCSD(T) on a cluster": 1.72, "HSE06-D3(BJ)": 1.5, "rev-vdW-DF2": 1.35, "RPBE": 1.58, "ωB97M-V on a cluster": 1.59}, {"member": "1, (*O)SiF₃, bond to *O (a back bond)", "note": "Its own record lists a doubt.", "r²SCAN+rVV10": 1.54, "CCSD(T) on a cluster": 1.93, "HSE06-D3(BJ)": 1.69, "rev-vdW-DF2": 1.54, "RPBE": 2.09, "ωB97M-V on a cluster": 1.78}], "agreement": {"margin": 0.03, "all methods but CCSD(T) on a cluster and RPBE and ωB97M-V on a cluster": {"on_each_member's_sign": {"agree": 2, "disagree": 0}, "on_each_pair's_order": {"agree": 1, "disagree": 0}}, "all methods": {"on_each_member's_sign": {"agree": 2, "disagree": 0}, "on_each_pair's_order": {"agree": 1, "disagree": 0}}, "HSE06-D3(BJ) against r²SCAN+rVV10": {"on_each_member's_sign": {"agree": 2, "disagree": 0}, "on_each_pair's_order": {"agree": 1, "disagree": 0}, "mean_difference": 0.11, "mean_absolute_difference_as_percent_of_the_mean_size": 7.4, "mean_absolute_difference_in_changes_between_members_as_percent_of_their_mean_size": 72.7}, "rev-vdW-DF2 against r²SCAN+rVV10": {"on_each_member's_sign": {"agree": 2, "disagree": 0}, "on_each_pair's_order": {"agree": 1, "disagree": 0}, "mean_difference": -0.04, "mean_absolute_difference_as_percent_of_the_mean_size": 2.7, "mean_absolute_difference_in_changes_between_members_as_percent_of_their_mean_size": 72.7}, "CCSD(T) on a cluster against r²SCAN+rVV10": {"on_each_member's_sign": {"agree": 2, "disagree": 0}, "on_each_pair's_order": {"agree": 1, "disagree": 0}, "mean_difference": 0.34, "mean_absolute_difference_as_percent_of_the_mean_size": 22.9, "mean_absolute_difference_in_changes_between_members_as_percent_of_their_mean_size": 90.9}, "RPBE against r²SCAN+rVV10": {"on_each_member's_sign": {"agree": 2, "disagree": 0}, "on_each_pair's_order": {"agree": 1, "disagree": 0}, "mean_difference": 0.35, "mean_absolute_difference_as_percent_of_the_mean_size": 23.6, "mean_absolute_difference_in_changes_between_members_as_percent_of_their_mean_size": 363.6}, "ωB97M-V on a cluster against r²SCAN+rVV10": {"on_each_member's_sign": {"agree": 2, "disagree": 0}, "on_each_pair's_order": {"agree": 1, "disagree": 0}, "mean_difference": 0.2, "mean_absolute_difference_as_percent_of_the_mean_size": 13.5, "mean_absolute_difference_in_changes_between_members_as_percent_of_their_mean_size": 72.7}}}, {"quantity": "the largest rise on the whole way from the reactants to the products, any desorption included, in eV", "methods_and_checks": ["Plane-wave PAW DFT on slabs in VASP 6.6.1, with no zero-point terms. A learned potential proposed the structures, r²SCAN+rVV10 converged them, and any other method is a single point on those. Where 17 saddles from the same search were set against experiments, mostly for small molecules on silicon and metals, r²SCAN+rVV10's energy from the gas was off by 0.38 eV on average (70% of their mean size), and too low in 16. Against seven measured activation energies of eliminations from silanes, halodisilanes and germanes in the gas, r²SCAN+rVV10 with zero-point terms was off by 0.18 eV on average (8%), and missed our mark on the changes between like reactions (0.28 eV off, or about 100% of their mean size). On those molecules ωB97M-V (7%) and CCSD(T) (5%) met our marks. The highest step of one atom's removal didn't predict the measured activation energies of eight whole etches of Si and SiO₂, and missed our mark. Three of those, all by halogens or their atoms, had a stage for which no path to a stable product was found, and the other five were off by 0.8 eV on average (about 80%). These checks, and any counts of repeated searches, are from calculations in our DFT code, another code. The quickest 26 of 28 steps that were searched afresh in both codes had the same sort of outcome, though in one a search found only a part of the path. Their r²SCAN+rVV10 barriers and other energies differed by a mean 0.018 eV (under 2%), and by at most 0.05 eV but for two reaction energies (0.13 and 0.28 eV), whose searches probably found different products. The other 2 weren't compared. RPBE has no dispersion term, so can put a state that dispersion binds, as it does a large adsorbed molecule, far too high. The methods' agreement is therefore also counted without it. A value “on a cluster” is a hybrid's on the slab, corrected to the named method on a cluster that is cut from it, and so isn't independent of that hybrid's."], "members": [{"member": "0, (*O)₂SiF₂, bond to *O (a back bond)", "note": "Its own record lists a doubt.", "r²SCAN+rVV10": 1.43, "CCSD(T) on a cluster": 1.72, "HSE06-D3(BJ)": 1.5, "rev-vdW-DF2": 1.35, "RPBE": 1.67, "ωB97M-V on a cluster": 1.59}, {"member": "1, (*O)SiF₃, bond to *O (a back bond)", "note": "Its own record lists a doubt.", "r²SCAN+rVV10": 1.54, "CCSD(T) on a cluster": 1.93, "HSE06-D3(BJ)": 1.69, "rev-vdW-DF2": 1.54, "RPBE": 2.17, "ωB97M-V on a cluster": 1.78}], "agreement": {"margin": 0.03, "all methods but CCSD(T) on a cluster and RPBE and ωB97M-V on a cluster": {"on_each_member's_sign": {"agree": 2, "disagree": 0}, "on_each_pair's_order": {"agree": 1, "disagree": 0}}, "all methods": {"on_each_member's_sign": {"agree": 2, "disagree": 0}, "on_each_pair's_order": {"agree": 1, "disagree": 0}}, "HSE06-D3(BJ) against r²SCAN+rVV10": {"on_each_member's_sign": {"agree": 2, "disagree": 0}, "on_each_pair's_order": {"agree": 1, "disagree": 0}, "mean_difference": 0.11, "mean_absolute_difference_as_percent_of_the_mean_size": 7.4, "mean_absolute_difference_in_changes_between_members_as_percent_of_their_mean_size": 72.7}, "rev-vdW-DF2 against r²SCAN+rVV10": {"on_each_member's_sign": {"agree": 2, "disagree": 0}, "on_each_pair's_order": {"agree": 1, "disagree": 0}, "mean_difference": -0.04, "mean_absolute_difference_as_percent_of_the_mean_size": 2.7, "mean_absolute_difference_in_changes_between_members_as_percent_of_their_mean_size": 72.7}, "CCSD(T) on a cluster against r²SCAN+rVV10": {"on_each_member's_sign": {"agree": 2, "disagree": 0}, "on_each_pair's_order": {"agree": 1, "disagree": 0}, "mean_difference": 0.34, "mean_absolute_difference_as_percent_of_the_mean_size": 22.9, "mean_absolute_difference_in_changes_between_members_as_percent_of_their_mean_size": 90.9}, "RPBE against r²SCAN+rVV10": {"on_each_member's_sign": {"agree": 2, "disagree": 0}, "on_each_pair's_order": {"agree": 1, "disagree": 0}, "mean_difference": 0.435, "mean_absolute_difference_as_percent_of_the_mean_size": 29.3, "mean_absolute_difference_in_changes_between_members_as_percent_of_their_mean_size": 354.5}, "ωB97M-V on a cluster against r²SCAN+rVV10": {"on_each_member's_sign": {"agree": 2, "disagree": 0}, "on_each_pair's_order": {"agree": 1, "disagree": 0}, "mean_difference": 0.2, "mean_absolute_difference_as_percent_of_the_mean_size": 13.5, "mean_absolute_difference_in_changes_between_members_as_percent_of_their_mean_size": 72.7}}}, {"quantity": "the saddle's energy from the gas, in eV", "methods_and_checks": ["Plane-wave PAW DFT on slabs in VASP 6.6.1, with no zero-point terms. A learned potential proposed the structures, r²SCAN+rVV10 converged them, and any other method is a single point on those. Where 17 saddles from the same search were set against experiments, mostly for small molecules on silicon and metals, r²SCAN+rVV10's energy from the gas was off by 0.38 eV on average (70% of their mean size), and too low in 16. Against seven measured activation energies of eliminations from silanes, halodisilanes and germanes in the gas, r²SCAN+rVV10 with zero-point terms was off by 0.18 eV on average (8%), and missed our mark on the changes between like reactions (0.28 eV off, or about 100% of their mean size). On those molecules ωB97M-V (7%) and CCSD(T) (5%) met our marks. The highest step of one atom's removal didn't predict the measured activation energies of eight whole etches of Si and SiO₂, and missed our mark. Three of those, all by halogens or their atoms, had a stage for which no path to a stable product was found, and the other five were off by 0.8 eV on average (about 80%). These checks, and any counts of repeated searches, are from calculations in our DFT code, another code. The quickest 26 of 28 steps that were searched afresh in both codes had the same sort of outcome, though in one a search found only a part of the path. Their r²SCAN+rVV10 barriers and other energies differed by a mean 0.018 eV (under 2%), and by at most 0.05 eV but for two reaction energies (0.13 and 0.28 eV), whose searches probably found different products. The other 2 weren't compared. RPBE has no dispersion term, so can put a state that dispersion binds, as it does a large adsorbed molecule, far too high. The methods' agreement is therefore also counted without it. A value “on a cluster” is a hybrid's on the slab, corrected to the named method on a cluster that is cut from it, and so isn't independent of that hybrid's."], "members": [{"member": "0, (*O)₂SiF₂, bond to *O (a back bond)", "note": "Its own record lists a doubt.", "r²SCAN+rVV10": 1.22, "CCSD(T) on a cluster": 1.54, "HSE06-D3(BJ)": 1.3, "rev-vdW-DF2": 1.18, "RPBE": 1.67, "ωB97M-V on a cluster": 1.39}, {"member": "1, (*O)SiF₃, bond to *O (a back bond)", "note": "Its own record lists a doubt.", "r²SCAN+rVV10": 1.32, "CCSD(T) on a cluster": 1.73, "HSE06-D3(BJ)": 1.48, "rev-vdW-DF2": 1.36, "RPBE": 2.17, "ωB97M-V on a cluster": 1.58}], "agreement": {"margin": 0.03, "all methods but CCSD(T) on a cluster and RPBE and ωB97M-V on a cluster": {"on_each_member's_sign": {"agree": 2, "disagree": 0}, "on_each_pair's_order": {"agree": 1, "disagree": 0}}, "all methods": {"on_each_member's_sign": {"agree": 2, "disagree": 0}, "on_each_pair's_order": {"agree": 1, "disagree": 0}}, "HSE06-D3(BJ) against r²SCAN+rVV10": {"on_each_member's_sign": {"agree": 2, "disagree": 0}, "on_each_pair's_order": {"agree": 1, "disagree": 0}, "mean_difference": 0.12, "mean_absolute_difference_as_percent_of_the_mean_size": 9.4, "mean_absolute_difference_in_changes_between_members_as_percent_of_their_mean_size": 80.0}, "rev-vdW-DF2 against r²SCAN+rVV10": {"on_each_member's_sign": {"agree": 2, "disagree": 0}, "on_each_pair's_order": {"agree": 1, "disagree": 0}, "mean_difference": 0.0, "mean_absolute_difference_as_percent_of_the_mean_size": 3.1, "mean_absolute_difference_in_changes_between_members_as_percent_of_their_mean_size": 80.0}, "CCSD(T) on a cluster against r²SCAN+rVV10": {"on_each_member's_sign": {"agree": 2, "disagree": 0}, "on_each_pair's_order": {"agree": 1, "disagree": 0}, "mean_difference": 0.365, "mean_absolute_difference_as_percent_of_the_mean_size": 28.7, "mean_absolute_difference_in_changes_between_members_as_percent_of_their_mean_size": 90.0}, "RPBE against r²SCAN+rVV10": {"on_each_member's_sign": {"agree": 2, "disagree": 0}, "on_each_pair's_order": {"agree": 1, "disagree": 0}, "mean_difference": 0.65, "mean_absolute_difference_as_percent_of_the_mean_size": 51.2, "mean_absolute_difference_in_changes_between_members_as_percent_of_their_mean_size": 400.0}, "ωB97M-V on a cluster against r²SCAN+rVV10": {"on_each_member's_sign": {"agree": 2, "disagree": 0}, "on_each_pair's_order": {"agree": 1, "disagree": 0}, "mean_difference": 0.215, "mean_absolute_difference_as_percent_of_the_mean_size": 16.9, "mean_absolute_difference_in_changes_between_members_as_percent_of_their_mean_size": 90.0}}}, {"quantity": "the adsorption energy, in eV", "methods_and_checks": ["Plane-wave PAW DFT on slabs in VASP 6.6.1, with no zero-point terms. A learned potential proposed the structures, r²SCAN+rVV10 converged them, and any other method is a single point on those. Where 17 saddles from the same search were set against experiments, mostly for small molecules on silicon and metals, r²SCAN+rVV10's energy from the gas was off by 0.38 eV on average (70% of their mean size), and too low in 16. Against seven measured activation energies of eliminations from silanes, halodisilanes and germanes in the gas, r²SCAN+rVV10 with zero-point terms was off by 0.18 eV on average (8%), and missed our mark on the changes between like reactions (0.28 eV off, or about 100% of their mean size). On those molecules ωB97M-V (7%) and CCSD(T) (5%) met our marks. The highest step of one atom's removal didn't predict the measured activation energies of eight whole etches of Si and SiO₂, and missed our mark. Three of those, all by halogens or their atoms, had a stage for which no path to a stable product was found, and the other five were off by 0.8 eV on average (about 80%). These checks, and any counts of repeated searches, are from calculations in our DFT code, another code. The quickest 26 of 28 steps that were searched afresh in both codes had the same sort of outcome, though in one a search found only a part of the path. Their r²SCAN+rVV10 barriers and other energies differed by a mean 0.018 eV (under 2%), and by at most 0.05 eV but for two reaction energies (0.13 and 0.28 eV), whose searches probably found different products. The other 2 weren't compared. RPBE has no dispersion term, so can put a state that dispersion binds, as it does a large adsorbed molecule, far too high. The methods' agreement is therefore also counted without it. A value “on a cluster” is a hybrid's on the slab, corrected to the named method on a cluster that is cut from it, and so isn't independent of that hybrid's."], "members": [{"member": "0, (*O)₂SiF₂, bond to *O (a back bond)", "note": "Its own record lists a doubt.", "r²SCAN+rVV10": -0.22, "CCSD(T) on a cluster": -0.19, "HSE06-D3(BJ)": -0.2, "rev-vdW-DF2": -0.17, "RPBE": 0.09, "ωB97M-V on a cluster": -0.2}, {"member": "1, (*O)SiF₃, bond to *O (a back bond)", "note": "Its own record lists a doubt.", "r²SCAN+rVV10": -0.22, "CCSD(T) on a cluster": -0.2, "HSE06-D3(BJ)": -0.21, "rev-vdW-DF2": -0.18, "RPBE": 0.08, "ωB97M-V on a cluster": -0.2}], "agreement": {"margin": 0.03, "all methods but CCSD(T) on a cluster and RPBE and ωB97M-V on a cluster": {"on_each_member's_sign": {"agree": 2, "disagree": 0}, "on_each_pair's_order": {"agree": 0, "disagree": 0, "too_close_to_tell": 1}}, "all methods": {"on_each_member's_sign": {"agree": 0, "disagree": 2}, "on_each_pair's_order": {"agree": 0, "disagree": 0, "too_close_to_tell": 1}}, "HSE06-D3(BJ) against r²SCAN+rVV10": {"on_each_member's_sign": {"agree": 2, "disagree": 0}, "on_each_pair's_order": {"agree": 0, "disagree": 0, "too_close_to_tell": 1}, "mean_difference": 0.015, "mean_absolute_difference_as_percent_of_the_mean_size": 6.8, "mean_absolute_difference_in_changes_between_members_as_percent_of_their_mean_size": null}, "rev-vdW-DF2 against r²SCAN+rVV10": {"on_each_member's_sign": {"agree": 2, "disagree": 0}, "on_each_pair's_order": {"agree": 0, "disagree": 0, "too_close_to_tell": 1}, "mean_difference": 0.045, "mean_absolute_difference_as_percent_of_the_mean_size": 20.5, "mean_absolute_difference_in_changes_between_members_as_percent_of_their_mean_size": null}, "CCSD(T) on a cluster against r²SCAN+rVV10": {"on_each_member's_sign": {"agree": 2, "disagree": 0}, "on_each_pair's_order": {"agree": 0, "disagree": 0, "too_close_to_tell": 1}, "mean_difference": 0.025, "mean_absolute_difference_as_percent_of_the_mean_size": 11.4, "mean_absolute_difference_in_changes_between_members_as_percent_of_their_mean_size": null}, "RPBE against r²SCAN+rVV10": {"on_each_member's_sign": {"agree": 0, "disagree": 2}, "on_each_pair's_order": {"agree": 0, "disagree": 0, "too_close_to_tell": 1}, "mean_difference": 0.305, "mean_absolute_difference_as_percent_of_the_mean_size": 138.6, "mean_absolute_difference_in_changes_between_members_as_percent_of_their_mean_size": null}, "ωB97M-V on a cluster against r²SCAN+rVV10": {"on_each_member's_sign": {"agree": 2, "disagree": 0}, "on_each_pair's_order": {"agree": 0, "disagree": 0, "too_close_to_tell": 1}, "mean_difference": 0.02, "mean_absolute_difference_as_percent_of_the_mean_size": 9.1, "mean_absolute_difference_in_changes_between_members_as_percent_of_their_mean_size": null}}}, {"quantity": "the reaction energy, in eV", "methods_and_checks": ["Plane-wave PAW DFT on slabs in VASP 6.6.1, with no zero-point terms. A learned potential proposed the structures, r²SCAN+rVV10 converged them, and any other method is a single point on those. Where 17 saddles from the same search were set against experiments, mostly for small molecules on silicon and metals, r²SCAN+rVV10's energy from the gas was off by 0.38 eV on average (70% of their mean size), and too low in 16. Against seven measured activation energies of eliminations from silanes, halodisilanes and germanes in the gas, r²SCAN+rVV10 with zero-point terms was off by 0.18 eV on average (8%), and missed our mark on the changes between like reactions (0.28 eV off, or about 100% of their mean size). On those molecules ωB97M-V (7%) and CCSD(T) (5%) met our marks. The highest step of one atom's removal didn't predict the measured activation energies of eight whole etches of Si and SiO₂, and missed our mark. Three of those, all by halogens or their atoms, had a stage for which no path to a stable product was found, and the other five were off by 0.8 eV on average (about 80%). These checks, and any counts of repeated searches, are from calculations in our DFT code, another code. The quickest 26 of 28 steps that were searched afresh in both codes had the same sort of outcome, though in one a search found only a part of the path. Their r²SCAN+rVV10 barriers and other energies differed by a mean 0.018 eV (under 2%), and by at most 0.05 eV but for two reaction energies (0.13 and 0.28 eV), whose searches probably found different products. The other 2 weren't compared. RPBE has no dispersion term, so can put a state that dispersion binds, as it does a large adsorbed molecule, far too high. The methods' agreement is therefore also counted without it. A value “on a cluster” is a hybrid's on the slab, corrected to the named method on a cluster that is cut from it, and so isn't independent of that hybrid's."], "members": [{"member": "0, (*O)₂SiF₂, bond to *O (a back bond)", "note": "Its own record lists a doubt. It's to the lowest product found, which is at another bond or site than the path. The path's own is +0.55 eV in r²SCAN+rVV10.", "r²SCAN+rVV10": 0.12, "HSE06-D3(BJ)": 0.18, "rev-vdW-DF2": 0.16, "RPBE": 0.49}, {"member": "1, (*O)SiF₃, bond to *O (a back bond)", "note": "Its own record lists a doubt.", "r²SCAN+rVV10": 0.46, "CCSD(T) on a cluster": 0.48, "HSE06-D3(BJ)": 0.38, "rev-vdW-DF2": 0.3, "RPBE": -0.25, "ωB97M-V on a cluster": 0.42}], "agreement": {"margin": 0.03, "all methods but RPBE and CCSD(T) on a cluster and ωB97M-V on a cluster": {"on_each_member's_sign": {"agree": 2, "disagree": 0}, "on_each_pair's_order": {"agree": 1, "disagree": 0}}, "all methods": {"on_each_member's_sign": {"agree": 1, "disagree": 1}, "on_each_pair's_order": {"agree": 0, "disagree": 1}}, "HSE06-D3(BJ) against r²SCAN+rVV10": {"on_each_member's_sign": {"agree": 2, "disagree": 0}, "on_each_pair's_order": {"agree": 1, "disagree": 0}, "mean_difference": -0.01, "mean_absolute_difference_as_percent_of_the_mean_size": 24.1, "mean_absolute_difference_in_changes_between_members_as_percent_of_their_mean_size": 41.2}, "rev-vdW-DF2 against r²SCAN+rVV10": {"on_each_member's_sign": {"agree": 2, "disagree": 0}, "on_each_pair's_order": {"agree": 1, "disagree": 0}, "mean_difference": -0.06, "mean_absolute_difference_as_percent_of_the_mean_size": 34.5, "mean_absolute_difference_in_changes_between_members_as_percent_of_their_mean_size": 58.8}, "RPBE against r²SCAN+rVV10": {"on_each_member's_sign": {"agree": 1, "disagree": 1}, "on_each_pair's_order": {"agree": 0, "disagree": 1}, "mean_difference": -0.17, "mean_absolute_difference_as_percent_of_the_mean_size": 186.2, "mean_absolute_difference_in_changes_between_members_as_percent_of_their_mean_size": 317.6}}}]}